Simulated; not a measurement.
{"formula": "CuC2O4·3H2O", "space_group": "Pcca", "property": "orbital make-up of the electronic states", "method": {"name": "r²SCAN+U+rVV10 (U = 3 eV on Cu), with Löwdin's projections of the states", "program": "our DFT code", "known_error": "In our tests on eleven compounds of Cr to Ni, VASP's U, which acts on other orbitals than our DFT code's, gave the d states 1 to 9 points more of the valence edge, in one made the lowest empty state another band's, and moved the d states' centre up by up to 0.4 eV and the anion's p down by up to 0.6 in the five where those were compared, while another choice of orbitals often changes a share by 10 to 60% of itself."}, "notes": ["Our DFT code projects the states on free atoms' orbitals, made orthogonal by Löwdin's method, and our own script averages over energy, so counts and shares are approximate.", "A shell's centre is the mean energy of the middle 80% of its filled states, over all its element's atoms, and its marks are the means around their 10% and 90% points. Its count includes its share of the bonds, so a formally empty shell has one too.", "Energies are from the valence-band top, and states are counted down to −12 eV. A shell may have gaps between its marks, so its centre is a mean and needn't be a level. Weight in a distant band can pull a mark far out, and the centre too.", "The U lowers the filled states of the shell that it acts on and raises the empty ones, so these figures depend on its size.", "The shares of the highest filled and the lowest empty state are means over any states that are degenerate with them. Those within 0.3 eV can differ, since a flatter band nearby can outweigh that state.", "The rest of the states lies in shells that aren't named, such as most elements' outer s, or in no orbital, as between the atoms. Most metals' empty p shells aren't projected on, so their neighbours' counts and shares take in part of that weight.", "The remaining notes are on the crystal's structure and ground state.", "In our tests on ten oxides and oxychlorides of divalent Cu, the gap in r²SCAN with a U missed measured ones by 0.4 eV on average, and was from 1.0 too narrow to 0.4 too wide.", "r²SCAN+U+rVV10 can choose the wrong magnetic order, or give one to a crystal that really has none."], "caution": "Some of these results are doubtful; see the notes after them.", "structure": {"cell": {"a": 9.482, "b": 6.522, "c": 9.855}, "sites": [["Cu", "4d", 0.25, 0, 0.1479], ["H", "8f", 0.0208, 0.4294, 0.1753], ["H", "8f", 0.118, 0.2977, 0.7747], ["H", "8f", 0.2622, 0.1989, 0.3699], ["C", "8f", 0.0238, 0.1068, 0.475], ["O", "4c", 0, 0.5257, 0.25], ["O", "8f", 0.0594, 0.2042, 0.0977], ["O", "8f", 0.1449, 0.1684, 0.5119], ["O", "8f", 0.1722, 0.1706, 0.7955]], "relaxed_in": "r²SCAN+U+rVV10 (U = 3 eV on Cu)", "starting_structure": "a measured one from the Crystallography Open Database"}, "values": {"filled_shells": {"Cu 3d": {"electrons_per_atom": 9.2, "centre_eV": -3.52, "lower_mark_eV": -5.9, "upper_mark_eV": -1.5}, "H 1s": {"electrons_per_atom": 0.4, "centre_eV": -7.8, "lower_mark_eV": -8.9, "upper_mark_eV": -4.9}, "C 2p": {"electrons_per_atom": 1.9, "centre_eV": -6.91, "lower_mark_eV": -11.2, "upper_mark_eV": -3.1}, "O 2p": {"electrons_per_atom": 4.9, "centre_eV": -4.32, "lower_mark_eV": -8.2, "upper_mark_eV": -1.4}}, "shares_within_0.3_eV_of_the_valence_band_top_percent": {"O 2p": 67, "Cu 3d": 29, "C 2p": 1, "the rest": 3}, "shares_within_0.3_eV_of_the_conduction_band_bottom_percent": {"Cu 3d": 73, "O 2p": 21, "C 2p": 1, "the rest": 5}, "shares_of_the_highest_filled_state_percent": {"O 2p": 69, "Cu 3d": 28, "C 2p": 1, "the rest": 3}, "shares_of_the_lowest_empty_state_percent": {"Cu 3d": 76, "O 2p": 18, "C 2p": 1, "the rest": 5}, "other_spins_edge_below_the_valence_band_top_eV": 0.31, "other_spins_edge_above_the_conduction_band_bottom_eV": 1.5, "top_and_bottom_have_opposite_spins": false}, "ground_state": {"method": "r²SCAN+U+rVV10", "program": "our DFT code", "energy_above_hull_meV_per_atom": 49, "magnetic_order": "ferromagnetic", "kind_of_order_is_decided_in_this_method": false}, "notes_on_the_results": {"notes": ["What a shell has below the lowest energy that is counted, as in the 2s bands of N, O and F, is left out, so its count can be short. That limit may run through a band here, so the marks and centres of C 2p may depend on it.", "The remaining notes are on the crystal's structure and ground state.", "Its volume ends 10% smaller and its cell's c ends 6% shorter than in the measured structure from which it began. The calculation leaves out thermal and zero-point expansion.", "The lowest calculated mixture of competing phases rests on the fitted energy of Cu, with which that metal's compounds are usually off by 0.1 eV for each of its atoms, and seldom by over 0.3. Alloys and other metal-rich compounds of Cu are left out in r²SCAN+U+rVV10, and one of them might lower the mixture.", "The magnetic order is undecided, since the lowest states are too close to rank with confidence.", "The electrons with a U may settle in several states, and this is the lowest that a search found in this cell."]}, "run_times": {"this_property": ["Our DFT code, r²SCAN+U+rVV10 single point with density of states (64 atoms, 36 k-points, 324-point k-mesh for the density of states, spin-polarised): 13 min on 16 vCPUs (Intel Xeon)."]}}